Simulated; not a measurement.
{"formula": "Ba2CePtO6", "space_group": "Fm-3m", "property": "phonon spectrum", "method": {"name": "harmonic phonons by finite displacements in r²SCAN", "program": "The DFT code for the forces and phonopy 4.13 for the interpolation, with our own scripts for the force constants and sums", "known_error": "In our tests of r²SCAN on insulators without moments, the highest optical frequency at Γ, without any longitudinal shift, was typically 1.3% from the measured one (91 crystals) and the entropy at 298 K 1.2% (62), with nine in ten within about 6 and 4%, but one soft polar mode was 30% too low."}, "notes": ["The force constants are from frozen waves at 6 distinct wavevectors, on a superlattice that is at least 16 Å across.", "The LO–TO splitting is from Born charges and ε∞ found by perturbation theory with r²SCAN.", "The sums over the modes are given whether or not the crystal survives to each temperature, and leave out anharmonicity and thermal expansion.", "An instability between the calculated wavevectors could be missed, as could a weak one to a uniform strain.", "The Debye temperature is that of a Debye spectrum with the same mean frequency, and can lie far from the usual one, which rests on the sound waves.", "The dispersion's lines are in the reciprocal axes of the conventional cell, and run from Γ up to the wave that doubles the primitive cell. A point with * is interpolated, which is least sure for the lowest branches, and can make a real mode imaginary. At ζ = 0 the longitudinal modes have their shift for that direction.", "The values leave out spin–orbit coupling.", "The remaining notes are on the crystal's structure and ground state.", "In our tests on compounds of Rh, Ir, Pd, Pt or Au with oxygen or a halogen, the gap in r²SCAN was typically 30 to 50% narrower than HSE06's, which may itself be too wide.", "With spin–orbit coupling a gap in r²SCAN is usually too narrow, so it needn't be nearer the real one than the gap without."], "values": {"has_imaginary_modes": false, "highest_frequency_cm-1": 724, "optical_frequencies_at_gamma_cm-1": [52, 52, 52, 98, 98, 98, 99, 99, 99, 216, 216, 216, 280, 280, 280, 320, 320, 320, 326, 326, 326, 547, 547, 547, 648, 648, 722], "frequencies_at_zone_boundary_cm-1": {"X": [73, 73, 74, 77, 77, 92, 109, 109, 133, 135, 182, 201, 201, 223, 223, 247, 247, 298, 304, 304, 330, 330, 365, 392, 549, 549, 552, 647, 683, 717], "L": [74, 74, 80, 86, 86, 100, 126, 126, 144, 144, 148, 168, 184, 210, 210, 247, 285, 285, 292, 292, 337, 337, 353, 389, 551, 551, 653, 653, 699, 716]}, "dispersion_cm-1": {"(ζ, 0, 0)": {"ζ = 0": [0, 0, 0, 52, 52, 52, 98, 98, 98, 99, 99, 123, 216, 216, 238, 280, 280, 280, 320, 320, 320, 326, 326, 347, 547, 547, 648, 648, 683, 722], "ζ = 1/2": [48, 48, 75, 87, 90, 90, 99, 101, 101, 141, 141, 150, 196, 222, 222, 262, 262, 289, 307, 307, 335, 335, 343, 373, 548, 548, 614, 647, 692, 720], "ζ = 1": [73, 73, 74, 77, 77, 92, 109, 109, 133, 135, 182, 201, 201, 223, 223, 247, 247, 298, 304, 304, 330, 330, 365, 392, 549, 549, 552, 647, 683, 717]}, "(ζ, ζ, 0)": {"ζ = 0": [0, 0, 0, 52, 52, 52, 98, 98, 98, 99, 99, 123, 216, 216, 238, 280, 280, 280, 320, 320, 320, 326, 326, 347, 547, 547, 648, 648, 683, 722], "ζ = 1/2": [62, 71, 81, 88, 89, 104, 107, 126, 146, 146, 146, 152, 191, 200, 223, 261, 270, 290, 296, 319, 320, 322, 369, 381, 549, 551, 628, 653, 695, 717], "ζ = 1": [73, 73, 74, 77, 77, 92, 109, 109, 133, 135, 182, 201, 201, 223, 223, 247, 247, 298, 304, 304, 330, 330, 365, 392, 549, 549, 552, 647, 683, 717]}, "(ζ, ζ, ζ)": {"ζ = 0": [0, 0, 0, 52, 52, 52, 98, 98, 98, 99, 99, 123, 216, 216, 238, 280, 280, 280, 320, 320, 320, 326, 326, 347, 547, 547, 648, 648, 683, 722], "ζ = 1/4*": [50, 50, 82, 90, 94, 94, 104, 109, 109, 113, 113, 126, 211, 211, 222, 266, 281, 281, 308, 308, 333, 333, 334, 372, 551, 551, 647, 647, 681, 723], "ζ = 1/2": [74, 74, 80, 86, 86, 100, 126, 126, 144, 144, 148, 168, 184, 210, 210, 247, 285, 285, 292, 292, 337, 337, 353, 389, 551, 551, 653, 653, 699, 716]}}, "density_of_states": {"bin_width_cm-1": 40, "percent_of_modes": [0, 9, 17, 11, 6, 7, 6, 11, 7, 5, 0, 0, 0, 7, 1, 2, 4, 6, 1]}, "mean_frequency_cm-1": 284, "mean_frequency_by_element_cm-1": {"Ba": 92, "Ce": 184, "Pt": 199, "O": 379}, "debye_temperature_of_the_mean_frequency_K": 545, "widest_gap_cm-1": 155, "branch_groups": [{"branches": 24, "range_cm-1": [0, 392], "kinetic_energy_percent": {"O": 51, "Ba": 25, "Ce": 12, "Pt": 12}}, {"branches": 4, "range_cm-1": [547, 655], "kinetic_energy_percent": {"O": 95}}, {"branches": 1, "range_cm-1": [680, 699], "kinetic_energy_percent": {"O": 97}}, {"branches": 1, "range_cm-1": [716, 724], "kinetic_energy_percent": {"O": 99}}], "zero_point_energy_meV_per_atom": 52.8, "vibrational_free_energy_meV_per_atom": {"50 K": 52, "100 K": 50, "200 K": 36, "298 K": 13, "600 K": -95, "1000 K": -294}, "vibrational_entropy_J_per_K_mol_atoms": {"50 K": 2.6, "100 K": 8.2, "200 K": 18.2, "298 K": 25.9, "600 K": 41.6, "1000 K": 53.9}, "isochoric_heat_capacity_J_per_K_mol_atoms": {"50 K": 5.3, "100 K": 11.2, "200 K": 17.7, "298 K": 20.7, "600 K": 23.6, "1000 K": 24.4}, "isochoric_specific_heat_at_298_K_J_per_g_K": 0.293, "mean_on_site_force_constant_N_per_m": {"Ba": 78, "Ce": 344, "Pt": 649, "O": 169}, "rms_displacement_along_one_axis_at_298_K_Å": {"Ba": 0.089, "Ce": 0.058, "Pt": 0.051, "O": 0.098}, "rms_displacement_along_one_axis_at_0_K_Å": {"Ba": 0.038, "Ce": 0.029, "Pt": 0.025, "O": 0.062}}, "structure": {"cell": {"a": 8.437}, "sites": [["Ba", "8c", 0.25, 0.25, 0.25], ["Ce", "4a", 0, 0, 0], ["Pt", "4b", 0.5, 0.5, 0.5], ["O", "24e", 0.2615, 0, 0]], "relaxed_in": "r²SCAN", "starting_structure": "a measured one from the Crystallography Open Database"}, "ground_state": {"method": "r²SCAN", "program": "dft", "energy_above_hull_meV_per_atom": 0, "magnetic_order": "none"}, "notes_on_the_results": {"notes": ["The optical frequencies at Γ are without the shift of the longitudinal modes, which takes none above the highest.", "The zone's boundary is listed only where a wave doubles the cell. The softest mode there has 60% of its kinetic energy on Ba and 26% on Ce, and moves the atoms mostly across the wavevector."]}, "run_times": {"this_property": ["r²SCAN single point (10 atoms, 256 k-points): 10 s on 4 vCPUs (AMD EPYC).", "r²SCAN single point, 24 runs: from 21 s (10 atoms, 256 k-points) to 3.2 min (40 atoms, 64 k-points) on 16 vCPUs (AMD EPYC), summing to 37 min.", "r²SCAN DFPT permittivity and Born charges with their ground state (10 atoms, 5×5×5 k-mesh, 6×6×6 k-mesh for the field's response in a reduced basis, 10×10×10 k-mesh for the sum of the electric susceptibility): 2.2 min on 4 vCPUs (AMD EPYC).", "phonopy, phonon spectrum and thermal properties from given force constants (10 atoms): 3 s on 4 vCPUs (Intel Xeon).", "phonopy, phonon density of states from given force constants (10 atoms): 2 s on 4 vCPUs (Intel Xeon).", "phonopy, phonon dispersion from given force constants (10 atoms): 2 s on 4 vCPUs (Intel Xeon).", "Together these used 10 vCPU-hours."]}}